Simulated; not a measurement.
{"formula": "RhPt12Sb3", "space_group": "P4/mmm", "property": "plasma frequency and Fermi velocity", "method": {"name": "r²SCAN", "program": "The DFT code and BoltzTraP2 26.3.1", "known_error": "In our tests on 28 metals, its plasma frequencies missed the measured ones by 13% in the median and were mostly too high, most of all in the magnets Fe and FeSn, at 1.7 and 2.6 times the measured."}, "notes": ["BoltzTraP2 interpolated the bands from 546 irreducible k-points. The sums over the Fermi surface are at 300 K, without spin–orbit coupling. The plasma frequency is Drude's, unscreened. All electrons are taken to have one mean free path λ, which isn't calculated. Correlations that make electrons heavier are left out.", "These are the figures of the magnetic order that is given, and can change much with that order.", "The remaining notes are on the crystal's structure and ground state.", "The magnetic orders were compared without spin–orbit coupling, which is strong on Rh, and can change which is lowest.", "r²SCAN can give a metal moments that are too large, or that the real one lacks, and can choose the wrong order."], "caution": "The crystal's structure or ground state is in some doubt; see the notes after the results.", "values": {"plasma_frequency_eV": 2.52, "rms_fermi_velocity_1e5_m_per_s": 2.46, "resistivity_times_mean_free_path_1e-16_ohm_m2": 23.4, "lowest_plasma_frequency_eV": 1.33, "highest_plasma_frequency_eV": 2.94, "resistivity_times_mean_free_path_along_best_axis_1e-16_ohm_m2": 18.0, "resistivity_times_mean_free_path_along_worst_axis_1e-16_ohm_m2": 58.8, "spin_polarisation_of_current_percent": 0}, "structure": {"cell": {"a": 3.973, "c": 16.558}, "sites": [["Rh", "1a", 0, 0, 0], ["Pt", "1c", 0.5, 0.5, 0], ["Pt", "1d", 0.5, 0.5, 0.5], ["Pt", "2h", 0.5, 0.5, 0.2584], ["Pt", "4i", 0, 0.5, 0.1183], ["Pt", "4i", 0, 0.5, 0.3777], ["Sb", "1b", 0, 0, 0.5], ["Sb", "2g", 0, 0, 0.2318]], "relaxed_in": "r²SCAN", "starting_structure": "a calculated one from the Alexandria database"}, "ground_state": {"method": "r²SCAN", "program": "dft", "energy_above_hull_meV_per_atom": 100, "magnetic_order": "ferromagnetic", "kind_of_order_is_decided_in_this_method": false}, "notes_on_the_results": {"notes": ["The plasma frequency is 2.94 eV in the ab plane and 1.33 along c, with a root mean square of 2.52.", "The resistivity times λ is 18.0 × 10⁻¹⁶ Ω m² in the ab plane and 58.8 along c, with a harmonic mean of 23.4.", "The mean plasma frequency is 1.78 eV for the majority spin and 1.78 eV for the minority spin, which add in squares. In these sums the two spins have 0.19 and 0.47 states per eV and atom, with root-mean-square velocities of 3.25 and 2.06 × 10⁵ m/s. With one relaxation time, the current's spin polarisation is 0%.", "The remaining notes are on the crystal's structure and ground state.", "The magnetic order is undecided, since the lowest states are too close to rank with confidence."]}, "run_times": {"this_property": ["r²SCAN single point with band energies, 8 runs (16 atoms, 800 k-points, spin-polarised): from 55 s to 3.1 min (both of those: bands at 320 k-points) on 16 vCPUs, summing to 12 min.", "BoltzTraP2, band interpolation and Boltzmann transport, 4 runs (16 atoms): from 5 s (27 bands, 44 irreducible k-points) to 8 s (27 bands, 546 irreducible k-points) on 4 vCPUs (AMD EPYC), summing to 25 s.", "Together these used 3.3 vCPU-hours."]}}